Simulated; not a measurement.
{"formula": "Ca3Al2(SeO3)6", "space_group": "R-3c", "property": "relaxed structure and formation energy", "method": {"name": "r²SCAN", "program": "dft", "known_error": "On oxides and halides in our tests, it missed measured formation enthalpies by 0.07 eV per atom and volumes by 1% on average. Its competing phases and elements may have used any of our builds. Put on one zero, their energies agreed within 0.13 meV per atom in nine of ten, but about one magnetic run in fifty ended in another state."}, "notes": ["A learned potential took the relaxation's first steps, and DFT finished it. No distortion of lower symmetry was looked for, except any that an order of spins or orbitals brings, so the crystal may be unstable against one.", "The hull is built from a list of measured and predicted phases of these elements, in the same method. Most of those were relaxed by a learned potential and then loosely by DFT, which in a few left the potential's cell as it was.", "A label such as Al1 counts that element's sites, in the structure's order.", "The formation energy is relative to fcc Ca, fcc Al, trigonal Se and O₂ molecules.", "Our list of phases has no other structure of this formula, so none was compared.", "The gap in r²SCAN is typically 20 to 30% too narrow, by our tests."], "structure": {"cell": {"a": 8.452, "c": 38.106}, "sites": [["Ca", "18e", 0.4112, 0, 0.25], ["Al", "6a", 0, 0, 0.25], ["Al", "6b", 0, 0, 0], ["Se", "36f", 0.0058, 0.2905, 0.8039], ["O", "36f", 0.0504, 0.1982, 0.0305], ["O", "36f", 0.057, 0.2263, 0.3899], ["O", "36f", 0.0925, 0.213, 0.2207]], "relaxed_in": "r²SCAN", "before_relaxation": {"source": "a guess, made by putting other elements into another crystal's structure, and relaxing or resizing it with learned potentials", "space_group": "R-3c", "cell": {"a": 8.448, "c": 38.66}, "sites": [["Ca", "18e", 0.4124, 0, 0.25], ["Al", "6a", 0, 0, 0.25], ["Al", "6b", 0, 0, 0], ["Se", "36f", 0.0055, 0.2882, 0.8035], ["O", "36f", 0.0483, 0.1977, 0.0303], ["O", "36f", 0.0563, 0.2274, 0.3901], ["O", "36f", 0.091, 0.2123, 0.2209]]}}, "values": {"formation_energy_eV_per_atom": -1.898, "energy_above_hull_meV_per_atom": 0, "cohesive_energy_eV_per_atom": 4.65, "band_gap_eV": 4.33, "gap_is_direct": false, "least_direct_gap_eV": 4.38, "density_g_per_cm3": 3.96, "volume_Å3_per_atom": 13.55, "magnetic_order": "none", "dimensions_of_bonding": 3, "is_polar": false, "nearest_neighbours_Å": {"Se–O": 1.66, "Al–O": 1.9, "Ca–O": 2.44}, "neighbours": {"Ca": "8 O at 2.44 to 2.52 Å [distorted CaO₈ triangular dodecahedron]", "Al1 and Al2": "6 O at 1.90 to 1.92 Å [AlO₆ octahedron, angles 86 to 96°]", "Se": "3 O (1 at 1.66, 1 at 1.73 and 1 at 1.74 Å) [SeO₃ trigonal pyramid]", "O1 and O3": "1 Se at 1.73 to 1.74 Å, 1 Al at 1.90 to 1.92 Å (Se–O–Al 121 to 128°) and 1 Ca at 2.44 to 2.52 Å", "O2": "1 Se at 1.66 Å and 2 Ca at 2.45 and 2.51 Å"}, "shortest_distances_of_other_pairs_Å": {"Ca–Al": 3.48}, "lowest_mixture_of_other_formulas": [{"formula": "Ca2(Se2O5)(SeO3)", "space_group": "P-1", "share_of_atoms": 0.672, "formation_energy_eV_per_atom": -1.759, "structure_is_from": "the Materials Project"}, {"formula": "Al2(SeO3)3", "space_group": "P6_3/m", "share_of_atoms": 0.241, "formation_energy_eV_per_atom": -1.692, "structure_is_by_analogy": true}, {"formula": "Al2O3", "space_group": "R-3c", "share_of_atoms": 0.086, "formation_energy_eV_per_atom": -3.308, "structure_is_from": "the Materials Project"}], "energy_above_that_mixture_meV_per_atom": -21}, "notes_on_the_results": {"notes": ["Through its 8 O, Ca shares edges with 1 Al and 2 Se, and corners with 4 Ca, 2 Al and 4 Se. Through its 6 O, Al1 shares edges with 3 Ca, and corners with 6 Se. Through its 6 O, Al2 shares corners with 6 Ca and 6 Se. Through its 3 O, Se shares an edge with 1 Ca, and corners with 2 Ca and 2 Al.", "The relaxed crystal is itself among the listed phases, one built by analogy with a form of Ca₃Fe₂Se₆O₁₈.", "No moments survive from a start with parallel spins.", "The band gap is indirect, from the zone-boundary point k = (0, 0.5, 1) to Γ. The least direct gap lies at Γ. Here k is in the reciprocal axes of the conventional cell."]}, "run_times": {"relaxation_and_ground_state": ["The learned potential PET-MAD, first guess at the structure, which DFT may not use (58 atoms): 18 s on 4 vCPUs (AMD EPYC).", "r²SCAN single point, 2 runs (58 atoms): 7 s (49 k-points) and 14 s (16 k-points, spin-polarised) on 16 vCPUs (AMD EPYC).", "r²SCAN relaxation (58 atoms, 16 k-points, 6 steps): 12 s on 16 vCPUs (AMD EPYC).", "r²SCAN single point with band energies, 2 runs (58 atoms, 16 k-points): 8 s (bands at 8 k-points) and 15 s (bands at 27 k-points) on 16 vCPUs (AMD EPYC).", "Together these used 16 vCPU-minutes."]}}